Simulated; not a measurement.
{"formula": "C11H9F3N4O2", "space_group": "P-1", "property": "orbital make-up of the electronic states", "method": {"name": "r²SCAN+rVV10, with Löwdin's projections of the states", "program": "our DFT code", "known_error": "In our tests on 61 crystals, our DFT code and VASP agreed within 0.05 eV on a centre and 1 point on a share nine times in ten, but another choice of orbitals often changes a share by 10 to 60% of itself, and typically moves a centre by 0.1 eV, or by 0.3 for an early metal's d and 0.7 for a metal's p."}, "notes": ["Our DFT code projects the states on free atoms' orbitals, made orthogonal by Löwdin's method, and our own script averages over energy, so counts and shares are approximate.", "A shell's centre is the mean energy of the middle 80% of its filled states, over all its element's atoms, and its marks are the means around their 10% and 90% points. Its count includes its share of the bonds, so a formally empty shell has one too.", "Energies are from the valence-band top, and states are counted down to −12 eV. A shell may have gaps between its marks, so its centre is a mean and needn't be a level. Weight in a distant band can pull a mark far out, and the centre too.", "The shares of the highest filled and the lowest empty state are means over any states that are degenerate with them. Those within 0.3 eV can differ, since a flatter band nearby can outweigh that state.", "The rest of the states lies in shells that aren't named, such as most elements' outer s, or in no orbital, as between the atoms."], "caution": "Some of these results are doubtful; see the notes after them.", "structure": {"cell": {"a": 4.839, "b": 8.542, "c": 13.46, "alpha": 93.08, "beta": 96.93, "gamma": 92.16}, "sites": [["C", "2i", 0.0512, 0.2528, 0.1142], ["C", "2i", 0.0605, 0.1821, 0.686], ["C", "2i", 0.0584, 0.2261, 0.0102], ["C", "2i", 0.06, 0.1892, 0.788], ["C", "2i", 0.1227, 0.7152, 0.1635], ["C", "2i", 0.121, 0.7289, 0.375], ["C", "2i", 0.1178, 0.7412, 0.4856], ["C", "2i", 0.2648, 0.1672, 0.1585], ["C", "2i", 0.305, 0.6362, 0.3318], ["C", "2i", 0.3105, 0.6296, 0.2281], ["C", "2i", 0.3757, 0.1502, 0.2649], ["H", "2i", 0.0854, 0.6732, 0.8487], ["H", "2i", 0.203, 0.1066, 0.6524], ["H", "2i", 0.2013, 0.1213, 0.8342], ["H", "2i", 0.2639, 0.6365, 0.0369], ["H", "2i", 0.2749, 0.2291, 0.3141], ["H", "2i", 0.3409, 0.0306, 0.2872], ["H", "2i", 0.4502, 0.5675, 0.3764], ["H", "2i", 0.4009, 0.8205, 0.7225], ["H", "2i", 0.4579, 0.9771, 0.9153], ["O", "2i", 0.3251, 0.5337, 0.7474], ["O", "2i", 0.4627, 0.4756, 0.8994], ["N", "2i", 0.1186, 0.7061, 0.0626], ["N", "2i", 0.2588, 0.1299, 0.9909], ["N", "2i", 0.3802, 0.0963, 0.0827], ["N", "2i", 0.4822, 0.4658, 0.8081], ["F", "2i", 0.1449, 0.2641, 0.4895], ["F", "2i", 0.2373, 0.8796, 0.5274], ["F", "2i", 0.2541, 0.6269, 0.5325]], "relaxed_in": "r²SCAN+rVV10", "starting_structure": "a measured one from the Crystallography Open Database"}, "values": {"filled_shells": {"C 2p": {"electrons_per_atom": 2.6, "centre_eV": -5.54, "lower_mark_eV": -10.0, "upper_mark_eV": -1.5}, "H 1s": {"electrons_per_atom": 0.6, "centre_eV": -6.3, "lower_mark_eV": -10.1, "upper_mark_eV": -4.1}, "O 2p": {"electrons_per_atom": 4.4, "centre_eV": -4.11, "lower_mark_eV": -8.9, "upper_mark_eV": -1.9}, "N 2p": {"electrons_per_atom": 3.1, "centre_eV": -6.03, "lower_mark_eV": -10.3, "upper_mark_eV": -1.0}, "F 2p": {"electrons_per_atom": 5.1, "centre_eV": -6.56, "lower_mark_eV": -10.1, "upper_mark_eV": -4.7}}, "shares_within_0.3_eV_of_the_valence_band_top_percent": {"N 2p": 48, "C 2p": 45, "O 2p": 5, "F 2p": 1, "the rest": 1}, "shares_within_0.3_eV_of_the_conduction_band_bottom_percent": {"O 2p": 36, "C 2p": 31, "N 2p": 29, "the rest": 3}, "shares_of_the_highest_filled_state_percent": {"N 2p": 47, "C 2p": 45, "O 2p": 6, "F 2p": 1, "the rest": 1}, "shares_of_the_lowest_empty_state_percent": {"O 2p": 37, "C 2p": 34, "N 2p": 26, "the rest": 3}}, "ground_state": {"method": "r²SCAN+rVV10", "program": "our DFT code", "energy_above_hull_meV_per_atom": 373, "magnetic_order": "none"}, "notes_on_the_results": {"notes": ["What a shell has below the lowest energy that is counted, as in the 2s bands of N, O and F, is left out, so its count can be short. That limit may run through a band here, so the marks and centres of C 2p, H 1s, N 2p and F 2p may depend on it.", "The remaining notes are on the crystal's structure and ground state.", "Its volume ends 5% smaller than in the measured structure from which it began. The calculation leaves out thermal and zero-point expansion.", "In our tests on crystals of molecules, so narrow a gap in r²SCAN+rVV10 was typically 25 to 40% narrower than HSE06's, which may itself be too narrow."]}, "run_times": {"this_property": ["Our DFT code, r²SCAN+rVV10 single point with density of states (58 atoms, 54 k-points, 420-point k-mesh for the density of states): 3.9 min on 16 vCPUs (Intel Xeon)."]}}